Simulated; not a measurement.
{"formula": "C8H5NOS2", "space_group": "Pna2_1", "property": "Bader charges", "method": {"name": "r²SCAN+rVV10, with Bader's analysis of the density", "program": "our DFT code", "known_error": "In our tests on over 100 crystals, our DFT code's and VASP's mean charges of an element differed by 0.01 e in the median, and by about 0.3 e at most, in perchlorates, where our DFT code's match a calculation with all the electrons."}, "notes": ["Sites are numbered by element in the order of the structure's list, and are given only where an element's atoms differ by 0.05 e or more.", "A Bader charge is not an oxidation state: in a salt it's usually smaller, and in an alloy it also counts how the atoms share the space.", "Our own script averages the atoms' charges, and gives any maximum of the density on a bond between two like atoms of a non-metal or metalloid to those atoms.", "The remaining notes are on the crystal's structure and ground state.", "In a crystal of molecules, the gap in r²SCAN+rVV10 was typically 35 to 45% narrower than by G₀W₀ in our tests."], "values": {"mean_charges_e": {"C": 0.19, "H": 0.1, "O": -1.2, "N": -1.3, "S": 0.25}, "charges_of_unlike_sites_e": {"C1": -0.03, "C2": -0.22, "C3": -0.03, "C4": -0.16, "C5": 0.57, "C6": 0.83, "C7": -0.03, "C8": 0.57, "H1": 0.07, "H2": 0.1, "H3": 0.16, "H4": 0.05, "H5": 0.11}, "mean_basin_volumes_Å3": {"C": 10.2, "H": 6.0, "O": 18.2, "N": 15.2, "S": 24.0}}, "structure": {"cell": {"a": 11.069, "b": 5.376, "c": 12.976}, "sites": [["C", "4a", 0.0061, 0.0417, 0], ["C", "4a", 0.0386, 0.5535, 0.3363], ["C", "4a", 0.0431, 0.8621, 0.0699], ["C", "4a", 0.0683, 0.3875, 0.8803], ["C", "4a", 0.0945, 0.1935, 0.9556], ["C", "4a", 0.115, 0.7685, 0.7612], ["C", "4a", 0.165, 0.8379, 0.0938], ["C", "4a", 0.2454, 0.0009, 0.0472], ["H", "4a", 0.023, 0.2547, 0.6077], ["H", "4a", 0.0889, 0.9336, 0.4817], ["H", "4a", 0.1236, 0.6456, 0.3533], ["H", "4a", 0.1586, 0.4936, 0.5643], ["H", "4a", 0.1976, 0.6983, 0.147], ["O", "4a", 0.1621, 0.9414, 0.7169], ["N", "4a", 0.2122, 0.174, 0.9798], ["S", "4a", 0.0414, 0.3109, 0.2499], ["S", "4a", 0.1932, 0.5636, 0.8436]], "relaxed_in": "r²SCAN+rVV10", "starting_structure": "a measured one from the Crystallography Open Database"}, "ground_state": {"method": "r²SCAN+rVV10", "program": "our DFT code", "energy_above_hull_meV_per_atom": 258, "magnetic_order": "none"}, "notes_on_the_results": {"notes": ["The remaining notes are on the crystal's structure and ground state.", "Its volume ends 5% smaller than in the measured structure from which it began. The calculation leaves out thermal and zero-point expansion."]}, "run_times": {"this_property": ["Our DFT code, r²SCAN+rVV10 single point with Bader charges (68 atoms, 60 k-points): 58 s on 16 vCPUs (Intel Xeon)."]}}